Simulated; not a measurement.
{"formula": "C12H25NO13", "space_group": "P1", "property": "spin–orbit splittings at the band edges", "method": {"name": "r²SCAN with spin–orbit coupling", "program": "dft", "known_error": "In our tests on 11 semiconductors with no atom heavier than tellurium, r²SCAN's split-off energies were typically 5% under the measured ones (in Carrier and Wei, arXiv:cond-mat/0403409), while its gaps are usually too narrow, and its spin splittings have had only one test against measurement (Sakano et al., arXiv:1205.3005)."}, "notes": ["The bands, and so the gap, were made self-consistent with spin–orbit coupling, with no atom moved.", "Coordinates of k are in the reciprocal axes of the conventional cell.", "The remaining notes are on the crystal's structure and ground state.", "In a crystal of molecules, the gap in r²SCAN+rVV10 was typically 35 to 45% narrower than by G₀W₀ in our tests."], "values": {"r²SCAN_gap_without_the_coupling_eV": 5.02, "r²SCAN_gap_with_the_coupling_eV": 5.02, "valence_top_at": "zone-boundary point k = (0, 0, 0.5)", "conduction_bottom_at": "zone-boundary point k = (0, 0.5, 0.5)", "valence_spin_splitting_meV": 0, "valence_spin_splitting_coefficient_α_eV_Å": "under 0.05", "conduction_spin_splitting_meV": 0, "conduction_spin_splitting_coefficient_α_eV_Å": "under 0.05"}, "structure": {"cell": {"a": 6.841, "b": 7.597, "c": 8.575, "alpha": 79, "beta": 72.21, "gamma": 67.59}, "sites": [["C", "1a", 0, 0, 0], ["C", "1a", 0.0145, 0.7992, 0.0746], ["C", "1a", 0.1044, 0.3586, 0.4402], ["C", "1a", 0.2043, 0.1994, 0.5612], ["C", "1a", 0.4251, 0.9042, 0.458], ["C", "1a", 0.4465, 0.1691, 0.5489], ["C", "1a", 0.4449, 0.6972, 0.4767], ["C", "1a", 0.5571, 0.9538, 0.5456], ["C", "1a", 0.7238, 0.3662, 0.8964], ["C", "1a", 0.815, 0.3489, 0.0424], ["C", "1a", 0.8583, 0.1471, 0.1261], ["C", "1a", 0.8808, 0.2147, 0.7789], ["H", "1a", 0.1138, 0.4925, 0.4612], ["H", "1a", 0.1625, 0.0105, 0.9543], ["H", "1a", 0.158, 0.2338, 0.2468], ["H", "1a", 0.2224, 0.5513, 0.1589], ["H", "1a", 0.2296, 0.6627, 0.6824], ["H", "1a", 0.3305, 0.7362, 0.0754], ["H", "1a", 0.3417, 0.679, 0.4099], ["H", "1a", 0.4409, 0.3696, 0.6662], ["H", "1a", 0.4869, 0.0556, 0.9029], ["H", "1a", 0.4749, 0.944, 0.3255], ["H", "1a", 0.5131, 0.2393, 0.4315], ["H", "1a", 0.531, 0.8908, 0.6733], ["H", "1a", 0.6143, 0.6144, 0.4204], ["H", "1a", 0.5682, 0.3397, 0.9423], ["H", "1a", 0.614, 0.9085, 0.0215], ["H", "1a", 0.5742, 0.5857, 0.7595], ["H", "1a", 0.7313, 0.5756, 0.1511], ["H", "1a", 0.6997, 0.1267, 0.1799], ["H", "1a", 0.8646, 0.835, 0.5505], ["H", "1a", 0.8142, 0.215, 0.6784], ["H", "1a", 0.8746, 0.6595, 0.766], ["H", "1a", 0.9122, 0.0413, 0.3404], ["H", "1a", 0.9313, 0.3775, 0.4621], ["H", "1a", 0.9264, 0.8451, 0.776], ["H", "1a", 0.9706, 0.376, 0.9973], ["O", "1a", 0.0825, 0.2422, 0.7234], ["O", "1a", 0.2188, 0.3172, 0.2761], ["O", "1a", 0.204, 0.0232, 0.526], ["O", "1a", 0.3922, 0.6201, 0.6439], ["O", "1a", 0.4699, 0.9677, 0.9998], ["O", "1a", 0.4788, 0.2305, 0.6811], ["O", "1a", 0.6654, 0.4804, 0.1568], ["O", "1a", 0.6891, 0.5525, 0.8171], ["O", "1a", 0.7828, 0.8925, 0.4654], ["O", "1a", 0.8522, 0.7504, 0.1014], ["O", "1a", 0.9011, 0.0326, 0.8672], ["O", "1a", 0.9651, 0.1256, 0.2491], ["O", "1a", 0.9682, 0.737, 0.7106], ["N", "1a", 0.2033, 0.6877, 0.1064]], "relaxed_in": "r²SCAN+rVV10", "starting_structure": "a measured one from the Crystallography Open Database"}, "ground_state": {"method": "r²SCAN+rVV10", "program": "dft", "energy_above_hull_meV_per_atom": 193, "magnetic_order": "none"}, "notes_on_the_results": {"notes": ["Without the coupling, neither edge is a threefold level that lies clear of the other bands, so no split-off energy is given.", "Spins at the valence edge: the band's two branches lie within 1 meV of each other. Near the zone-boundary point k = (0, 0, 0.5) they have no splitting that is linear in k, or one with a coefficient under 0.05 eV Å.", "Spins at the conduction edge: the band's two branches lie within 1 meV of each other. Near the zone-boundary point k = (0, 0.5, 0.5) they have no splitting that is linear in k, or one with a coefficient under 0.05 eV Å."]}, "run_times": {"this_property": ["r²SCAN single point, 2 runs (51 atoms): 11 s (36 k-points) and 29 s (120 k-points) on 16 vCPUs (AMD EPYC).", "r²SCAN single point with band energies, 2 runs (51 atoms, 36 k-points): 15 s (bands at 29 k-points) and 29 s (bands at 105 k-points) on 16 vCPUs (AMD EPYC).", "r²SCAN+SOC single point with band energies (51 atoms, 36 k-points, with a search for the band edges over many further k-points): 93 s on 16 vCPUs (AMD EPYC).", "Together these used 47 vCPU-minutes."]}}